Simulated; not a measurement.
{"formula": "C9H7IN2O", "space_group": "P-1", "property": "electric field gradients and quadrupole couplings", "method": {"name": "r²SCAN+rVV10", "program": "dft", "known_error": "In our tests on 74 crystals, 83 quadrupole couplings of various elements lay typically 10% from the measured ones, and within 25% four times in five, though small ones can be far off."}, "notes": ["The gradients are for atoms at rest. Vzz is the tensor's principal value of largest size. A coupling is the size of eQVzz/h, for the isotope's tabulated quadrupole moment Q (Stone, IAEA, INDC(NDS)-0833, 2021). A site's number counts its element's sites in the structure's order.", "Spin–orbit coupling is left out, which can move the gradients at and beside I. In our tests it moved some heavy elements' by next to nothing, and Bi's in Bi₂Se₃ by over half.", "Our tests had no ²H, and no ¹⁴N in a molecule. Where water or a CH₃, NH₃ or NH₄ group turns, a measured coupling is an average, and can be far smaller.", "The remaining notes are on the crystal's structure and ground state.", "In a crystal of molecules, the gap in r²SCAN+rVV10 was typically 35 to 45% narrower than by G₀W₀ in our tests."], "values": {"sites": {"C1": {"Vzz_1e21_V_per_m2": 2.71, "asymmetry": 0.32}, "C2": {"Vzz_1e21_V_per_m2": -2.71, "asymmetry": 0.4}, "C3": {"Vzz_1e21_V_per_m2": 3.64, "asymmetry": 0.74}, "C4": {"Vzz_1e21_V_per_m2": -1.4, "asymmetry": 0.66}, "C5": {"Vzz_1e21_V_per_m2": 0.98, "asymmetry": 0.65}, "C6": {"Vzz_1e21_V_per_m2": 2.56, "asymmetry": 0.46}, "C7": {"Vzz_1e21_V_per_m2": -2.89, "asymmetry": 0.57}, "C8": {"Vzz_1e21_V_per_m2": -3.59, "asymmetry": 0.02}, "C9": {"Vzz_1e21_V_per_m2": 3.45, "asymmetry": 0.27}, "H1": {"Vzz_1e21_V_per_m2": 2.81, "asymmetry": 0.08, "isotope": "2H", "quadrupole_coupling_size_MHz": 0.194, "highest_NQR_line_MHz": 0.15}, "H2": {"Vzz_1e21_V_per_m2": 2.82, "asymmetry": 0.03, "isotope": "2H", "quadrupole_coupling_size_MHz": 0.195, "highest_NQR_line_MHz": 0.148}, "H3": {"Vzz_1e21_V_per_m2": 2.8, "asymmetry": 0.04, "isotope": "2H", "quadrupole_coupling_size_MHz": 0.194, "highest_NQR_line_MHz": 0.147}, "H4": {"Vzz_1e21_V_per_m2": 3.22, "asymmetry": 0.23, "isotope": "2H", "quadrupole_coupling_size_MHz": 0.223, "highest_NQR_line_MHz": 0.18}, "H5": {"Vzz_1e21_V_per_m2": 2.91, "asymmetry": 0.06, "isotope": "2H", "quadrupole_coupling_size_MHz": 0.201, "highest_NQR_line_MHz": 0.154}, "H6": {"Vzz_1e21_V_per_m2": 2.7, "asymmetry": 0.04, "isotope": "2H", "quadrupole_coupling_size_MHz": 0.187, "highest_NQR_line_MHz": 0.142}, "H7": {"Vzz_1e21_V_per_m2": 2.72, "asymmetry": 0.05, "isotope": "2H", "quadrupole_coupling_size_MHz": 0.188, "highest_NQR_line_MHz": 0.143}, "O": {"Vzz_1e21_V_per_m2": -15.7, "asymmetry": 0.1, "isotope": "17O", "quadrupole_coupling_size_MHz": 9.73, "highest_NQR_line_MHz": 2.91}, "N1": {"Vzz_1e21_V_per_m2": -7.25, "asymmetry": 0.36, "isotope": "14N", "quadrupole_coupling_size_MHz": 3.59, "highest_NQR_line_MHz": 3.01}, "N2": {"Vzz_1e21_V_per_m2": -7.74, "asymmetry": 0.25, "isotope": "14N", "quadrupole_coupling_size_MHz": 3.83, "highest_NQR_line_MHz": 3.11}, "I": {"Vzz_1e21_V_per_m2": 109, "asymmetry": 0.06, "Vzz_axis": "towards a neighbouring C", "isotope": "127I", "quadrupole_coupling_size_MHz": 1814, "highest_NQR_line_MHz": 544}}}, "structure": {"cell": {"a": 4.622, "b": 9.067, "c": 11.513, "alpha": 106.98, "beta": 97.41, "gamma": 91.84}, "sites": [["C", "2i", 0.0195, 0.363, 0.2956], ["C", "2i", 0.0244, 0.2518, 0.0742], ["C", "2i", 0.0311, 0.1757, 0.8505], ["C", "2i", 0.0826, 0.6438, 0.8261], ["C", "2i", 0.1447, 0.8162, 0.2662], ["C", "2i", 0.2347, 0.1545, 0.1014], ["C", "2i", 0.2298, 0.2661, 0.3183], ["C", "2i", 0.2957, 0.5418, 0.8464], ["C", "2i", 0.3371, 0.1622, 0.2216], ["H", "2i", 0.0694, 0.5558, 0.6308], ["H", "2i", 0.0717, 0.9005, 0.3433], ["H", "2i", 0.1085, 0.7007, 0.2756], ["H", "2i", 0.2647, 0.6942, 0.0579], ["H", "2i", 0.3191, 0.0731, 0.0274], ["H", "2i", 0.3782, 0.8369, 0.2654], ["H", "2i", 0.5022, 0.0857, 0.238], ["O", "2i", 0.2594, 0.1111, 0.8519], ["N", "2i", 0.0842, 0.752, 0.0448], ["N", "2i", 0.4685, 0.4574, 0.8623], ["I", "2i", 0.392, 0.2722, 0.4984]], "relaxed_in": "r²SCAN+rVV10", "starting_structure": "a measured one from the Crystallography Open Database"}, "ground_state": {"method": "r²SCAN+rVV10", "program": "dft", "energy_above_hull_meV_per_atom": 289, "magnetic_order": "none"}, "notes_on_the_results": {"notes": ["By Löwdin's projections, I's p orbital along the axis of Vzz holds 1.09 electrons, and the two across it 1.95 each on average. These counts move charge from anions to cations, so they compare only between sites with like neighbours, and to about 0.03 electron. In our tests such counts followed large changes of a gradient, but not always those of about 10%."]}, "run_times": {"this_property": ["r²SCAN+rVV10 single point with electric field gradients (40 atoms, 84 k-points): 17 s on 16 vCPUs (AMD EPYC).", "r²SCAN+rVV10 single point (40 atoms, 84 k-points): 27 s on 16 vCPUs (AMD EPYC).", "Together these used 12 vCPU-minutes."]}}